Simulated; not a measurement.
{"formula": "SrGe2", "space_group": "P-3m1", "property": "phonon-limited electrical resistivity", "method": {"name": "Harmonic phonons and their coupling to the electrons by linear response in r²SCAN, without spin–orbit coupling, and then the Boltzmann equation, whose result our own script scales to the converged plasma energy", "program": "dft", "known_error": "In our tests it gave 0.35 to 1.6 times the measured resistivities of 37 compounds, and typically 0.85 times."}, "notes": ["The mesh of phonons stands for a supercell 12 Å wide. The electrons' smearing of 0.4 eV, with which the phonons were calculated, can hide a weak charge-density wave. For the sums over the Fermi surface, the phonons and their coupling were interpolated onto a much denser mesh.", "The resistivity that is given without an axis is the inverse of the conductivity's mean over directions, the mean free path is a mean too, and the plasma energy a root mean square.", "In our tests on 20 superconductors, λ in r²SCAN was typically 1.5 times the value inferred from experiment.", "The remaining notes are on the crystal's structure and ground state.", "The measured crystal that matches it was made under high pressure, and may be only metastable at normal pressure."], "caution": "Some of these results are doubtful; see the notes after them.", "values": {"resistivity_300K_microohm_cm": 56, "resistivity_by_axis_300K_microohm_cm": {"a": 44, "c": 120}, "resistivity_rise_300K_percent_per_K": 0.36, "resistivity_77K_microohm_cm": 9.4, "resistivity_of_8nm_wire_along_best_of_three_axes_300K_microohm_cm": 140, "current_weighted_mean_free_path_300K_nm": 27, "drude_lifetime_300K_fs": 35, "electronic_thermal_conductivity_by_wiedemann_franz_300K_W_per_m_K": 13, "plasma_energy_eV": 1.6, "plasma_energy_by_axis_eV": {"a": 1.8, "c": 1.0}, "root_mean_square_fermi_speed_1e6_m_per_s": 0.51, "states_of_both_spins_at_fermi_level_per_eV_per_atom": 0.09, "electron_phonon_coupling_lambda": 0.15, "transport_electron_phonon_coupling": 0.13, "phonon_energy_below_which_half_of_the_transport_coupling_lies_meV": 15, "phonon_energy_below_which_half_of_the_resistivity_at_77K_lies_meV": 11}, "structure": {"cell": {"a": 4.124, "c": 5.166}, "sites": [["Sr", "1a", 0, 0, 0], ["Ge", "2d", "1/3", "2/3", 0.4046]], "relaxed_in": "r²SCAN", "starting_structure": "a measured one from the Crystallography Open Database"}, "ground_state": {"method": "r²SCAN", "program": "dft", "energy_above_hull_meV_per_atom": 0, "magnetic_order": "none"}, "notes_on_the_results": {"notes": ["The ground state is a semimetal, whose bands overlap by under 0.5 eV, so the values depend strongly on where the functional puts the bands' edges. Two such crystals that we compared with measurements got only about a third of their measured resistivities.", "In μΩ cm, the resistivity is 1207 times the transport coupling, λ_tr, over the square of the plasma energy in eV, times 0.96 for how fully 300 K excites the phonons, and times 0.90 for the rest: the current favours the states that scatter least, and the bands change within kT of the Fermi level. The rise with temperature and the value at 77 K are by Ziman's formula, which at 77 K lay 10 to 80% above the full Boltzmann equation in our tests.", "The wire is a square one along a, the best of three directions at right angles, whose walls scatter every electron diffusely. Wires in other directions may differ: in our two tests on cubic metals, they gave up to 7% more in NiAl, and about twice as much in ReO₃.", "The mean free path isn't scaled to the converged plasma energy, and its convergence with the mesh for the Fermi surface wasn't checked. With an eighth of the points on the mesh for the Fermi surface, the resistivity comes out 5% lower, and changes by up to 5% along single directions, and the wire's differs by 3%. That is usually mostly the coarser mesh's own error, and no error bar. The full mesh's density of states is within 3% of the converged one. The phonons' own mesh wasn't refined. At q = (0.5, 0, 0) and q = (0.5, 0, 0.5) in the reciprocal axes of the cell that is given, where a distortion would double the primitive cell, the phonons are merely interpolated, so an instability there could be missed."]}, "run_times": {"this_property": ["r²SCAN single point (3 atoms, 144 k-points): 2 s on 4 vCPUs (Intel Xeon 6975P-C).", "r²SCAN relaxation, 3 runs (3 atoms): from 7 s (288 k-points, 4 steps) to 18 s (3,328 k-points, 5 steps) on 4 vCPUs (Intel Xeon), summing to 34 s.", "r²SCAN DFPT electron–phonon coupling with its ground state, Boltzmann resistivity and Eliashberg equations (3 atoms, 486 k-points, 18-point q-mesh, 9,216-point fine k- and q-mesh): 8.3 min on 16 vCPUs (AMD EPYC).", "Together these used 2.3 vCPU-hours."]}}